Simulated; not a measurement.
{"formula": "Hf5In4Al", "space_group": "P4/mmm", "property": "orbital make-up of the electronic states", "method": {"name": "r²SCAN, with Löwdin's projections of the states", "program": "our DFT code", "known_error": "In our tests on 61 crystals, our DFT code and VASP agreed within 0.05 eV on a centre and 1 point on a share nine times in ten, but another choice of orbitals often changes a share by 10 to 60% of itself, and typically moves a centre by 0.1 eV, or by 0.3 for an early metal's d and 0.7 for a metal's p."}, "notes": ["Our DFT code projects the states on free atoms' orbitals, made orthogonal by Löwdin's method, and our own script averages over energy, so counts and shares are approximate.", "A shell's centre is the mean energy of the middle 80% of its filled states, over all its element's atoms, and its marks are the means around their 10% and 90% points. Its count includes its share of the bonds, so a formally empty shell has one too.", "Energies are from the Fermi level, and states are counted down to −17 eV. A shell may have gaps between its marks, so its centre is a mean and needn't be a level. Weight in a distant band can pull a mark far out, and the centre too.", "Densities of states are of both spins, and are converged to about 5%, except beside narrow peaks and in dips. Those at the Fermi level are averaged over about 0.1 eV, so beside a steep edge they take in its tail.", "The rest of the states lies in shells that aren't named, such as most elements' outer s, or in no orbital, as between the atoms. Most metals' empty p shells aren't projected on, so their neighbours' counts and shares take in part of that weight.", "These states are calculated without spin–orbit coupling, which would split Hf 5d and In 5p."], "structure": {"cell": {"a": 3.079, "c": 21.94}, "sites": [["Hf", "1a", 0, 0, 0], ["Hf", "2g", 0, 0, 0.2031], ["Hf", "2g", 0, 0, 0.4104], ["In", "2h", 0.5, 0.5, 0.1018], ["In", "2h", 0.5, 0.5, 0.3058], ["Al", "1d", 0.5, 0.5, 0.5]], "relaxed_in": "r²SCAN", "starting_structure": "a calculated one from the Alexandria database"}, "values": {"filled_shells": {"Hf 5d": {"electrons_per_atom": 3.1, "centre_eV": -1.82, "lower_mark_eV": -5.2, "upper_mark_eV": -0.3}, "In 5s": {"electrons_per_atom": 1.0, "centre_eV": -6.37, "lower_mark_eV": -8.9, "upper_mark_eV": -3.0}, "In 5p": {"electrons_per_atom": 2.3, "centre_eV": -3.18, "lower_mark_eV": -7.2, "upper_mark_eV": -0.9}, "Al 3p": {"electrons_per_atom": 2.2, "centre_eV": -2.98, "lower_mark_eV": -6.4, "upper_mark_eV": -0.9}}, "states_at_the_fermi_level_per_eV_per_atom": 0.56, "mean_states_per_eV_per_atom_in_ranges_from_the_fermi_level": {"−1.5 to 0 eV": 0.68, "−0.3 to 0 eV": 0.66, "0 to 0.3 eV": 0.57, "0 to 1.5 eV": 0.47}, "shares_at_the_fermi_level_percent": {"Hf 5d": 75, "In 5p": 12, "Al 3p": 3, "In 5s": 2, "the rest": 8}, "states_at_the_fermi_level_per_eV_per_atom_of_its_element": {"Hf 5d": 0.85, "In 5s": 0.022, "In 5p": 0.17, "Al 3p": 0.19}}, "ground_state": {"method": "r²SCAN", "program": "our DFT code", "energy_above_hull_meV_per_atom": 14, "magnetic_order": "none"}, "notes_on_the_results": {"notes": ["Within 1.5 eV of the Fermi level the density of states, per eV and atom and averaged over about 0.1 eV, is highest (0.89) at −0.80 eV. It stays above half of that from −1.28 to +0.38 eV. Within 1.5 eV of the Fermi level it is lowest (0.34) at +0.90 eV."]}, "run_times": {"this_property": ["Our DFT code, r²SCAN single point with density of states (10 atoms, 432 k-points, 1,323-point k-mesh for the density of states): 24 s on 16 vCPUs (AMD EPYC)."]}}